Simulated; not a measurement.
{"material": "amorphous SiO₂/largely crystalline HfO₂ with an oxide layer of 75% Dy and 25% Sr", "family": "dipole layers between amorphous silica and largely crystalline hafnia", "design": {"dopant": "Dy", "codopant": "Sr", "share": 25}, "added_cations_1e14_per_cm2": {"Dy": 5.44, "Sr": 1.81}, "method": "Learned potentials made this structure. NEP89 quenched the two films, and PET-MAD relaxed them, and then, with every mass set to 25 u, melted the middle of the stack at 5000 K, held it at 3200 K for 4.5 ps, cooled it to 1400 K in 9 ps and then to 100 K, and relaxed it. r²SCAN in our DFT code at 500 eV (PAW, Γ point, dipole correction) then relaxed it for up to 12 steps, towards 0.12 eV/Å. Atoms tagged 0 stayed where the potentials put them, and those tagged 2 moved as one body. The undoped stacks' and crystalline oxides' values were calculated beforehand in our DFT code, with the same PAW files. A threshold shift is the vacuum step of a blank, which is the same stack with a layer of HfO₂, less this stack's. The learned potential is poor for open 4f shells, so it melted Y in place of Dy, and only the DFT relaxation tells the two apart. There Dy is trivalent, with its 4f electrons held in the core, so their levels are left out of the gap.", "check_against_measurements": "This method missed its check: for six elements, differences between mean shifts were 0.32 V off, where 0.25 was allowed and predicting no change gives 0.44. That supports a large change's direction, and not its size. The other quantities are unchecked. Measured with Dy alone, in other stacks: about −0.25 V from a 1 nm cap, of which an unknown share reached the interface (Van Elshocht et al., Journal of Vacuum Science and Technology B 27, 209, 2009). Measured with Sr alone, in other stacks: the most negative of five caps of unknown dose (Kirsch et al., Applied Physics Letters, 2008), whose shifts were 0.25 to 0.6 V in size (Sivasubramani et al., VLSI Symposium 2007).", "limits": "There is no silicon channel, gate metal or fixed charge, and the layer was put at the interface by hand. The potentials have no explicit long-range electrostatics. PET-MAD's energies favour large dipoles more than r²SCAN's do, so it probably exaggerates differences between layers. The slab's free faces can set its gap. The melt's height is fixed by an assumed volume for each oxide, which the added thickness mostly repeats.", "note": "This is one small glass. Its step scatters from glass to glass by 0.6 to 1.2 V, depending on the layer, so only the mean of many is a prediction. A state's shares are as our DFT code divides it among the atoms, and another division would give other shares.", "caution": "Some of these results are doubtful; see the notes after them.", "zero_of_the_shifts": "The blank only adds HfO₂ to HfO₂, which should shift nothing, yet its vacuum step lies 0.26 ± 0.05 V from that of the stack with no layer, for an unknown cause. So the zero of these shifts is unsure by about that much, and those from the blank were mostly more negative than the measured ones.", "threshold_shift_of_all_cells_V": {"mean": -0.654, "standard_error": 0.077, "cells": 128, "mean_from_the_stack_with_no_layer": -0.39}, "r2SCAN": {"vacuum_step_hafnia_less_silica_eV": -0.9, "slab_gap_eV": 4.068, "highest_filled_state_shares": {"O": 0.94, "Si": 0.02, "Hf": 0.03, "Dy": 0.01, "Sr": 0.0}, "lowest_empty_state_shares": {"O": 0.39, "Si": 0.0, "Hf": 0.61, "Dy": 0.0, "Sr": 0.0}, "threshold_shift_V": -0.066, "largest_force_left_eV_per_angstrom": 0.084, "dopants": {"Dy": {"effective_coordination_number": 4.79, "oxygen_bond_angstrom": 2.206, "share_of_its_oxygens_on_Si": 0.56, "share_of_its_oxygens_on_Hf": 0.59}, "Sr": {"effective_coordination_number": 5.09, "oxygen_bond_angstrom": 2.542, "share_of_its_oxygens_on_Si": 0.45, "share_of_its_oxygens_on_Hf": 0.64}}, "Si_O_Si_bridges": 40, "oxygens_on_one_Si": 16, "O_O_bonds": 0}, "HSE06_on_that_structure": {"vacuum_step_hafnia_less_silica_eV": -0.988, "slab_gap_eV": 5.135}, "structure_from_the_learned_potentials": {"cell_angstrom": [10.5, 10.5, 29.0], "elements": "O Si Si Si O O O Si O O O O O O O Si O O Si Si O O Si O O Si O O Si O Si O Si O Si O O O Si O O O O O Si Si O O O Si O O O O Si O O Si O O O O O Si O Si O Si Si Si O O O O Hf O O O Hf Hf O Hf O Hf Hf O O Hf O O O O Hf O O O O Hf Hf O O O Hf O O Hf O O O O Hf O Hf Hf O O Hf Hf Hf O O O O O O O O O Hf O O Hf Hf Hf Hf O O O O Hf O O O O O O Dy O Dy O O O O Dy Sr O Sr Dy Dy O Dy O O", "tags": "0001010110010101001110110111000101111000000100001001010101111010110001011212121111122222121211121222222211212221121212112122121111212212112221111111111111111111111", "positions_angstrom": [[7.743, 0.365, 5.498], [9.655, 6.299, 8.117], [7.18, 1.645, 6.373], [8.845, 6.599, 11.141], [1.966, 5.513, 5.7], [2.328, 3.578, 9.508], [10.245, 7.582, 7.332], [2.528, 9.394, 10.261], [1.288, 9.558, 11.358], [6.762, 8.245, 5.304], [7.498, 1.3, 7.951], [10.179, 2.907, 9.92], [8.402, 5.485, 7.466], [0.459, 7.578, 16.556], [0.429, 5.288, 8.038], [7.412, 0.515, 13.516], [3.124, 0.401, 6.724], [3.268, 7.054, 7.462], [1.531, 10.062, 12.928], [3.263, 1.286, 11.604], [5.711, 8.252, 10.816], [9.973, 4.476, 5.747], [4.549, 7.172, 10.933], [5.353, 6.666, 15.964], [5.882, 6.712, 7.291], [10.14, 5.182, 13.273], [8.172, 8.017, 11.622], [7.333, 10.091, 10.049], [1.796, 0.036, 7.594], [5.55, 1.588, 6.174], [4.544, 6.226, 8.049], [1.787, 1.763, 11.082], [3.195, 3.532, 8.141], [9.299, 6.747, 9.608], [9.833, 0.405, 14.99], [7.861, 1.547, 12.381], [9.52, 1.931, 15.343], [1.057, 1.199, 8.489], [6.973, 10.341, 8.5], [4.412, 6.795, 5.164], [4.245, 4.676, 7.667], [9.366, 8.758, 5.312], [4.045, 2.17, 8.25], [4.386, 2.343, 11.949], [7.913, 9.271, 5.893], [8.308, 4.665, 6.069], [7.144, 5.593, 5.265], [2.264, 9.379, 8.64], [4.475, 6.456, 12.381], [2.872, 6.86, 5.885], [5.365, 10.351, 8.142], [4.683, 6.225, 9.647], [7.734, 9.245, 7.541], [0.368, 0.316, 13.709], [6.051, 6.814, 5.679], [1.885, 8.732, 13.824], [7.751, 3.126, 6.043], [6.988, 9.098, 11.292], [2.876, 0.454, 12.967], [4.108, 4.236, 15.737], [10.2, 6.358, 12.088], [1.903, 3.441, 7.129], [1.145, 5.293, 13.911], [0.908, 4.65, 6.606], [3.635, 0.051, 10.546], [3.977, 5.814, 16.111], [0.64, 10.018, 6.623], [0.274, 8.526, 6.132], [4.538, 0.976, 7.292], [1.162, 2.381, 9.702], [1.712, 7.989, 5.494], [6.608, 9.81, 12.685], [2.009, 0.69, 16.652], [2.123, 5.801, 22.015], [7.96, 2.444, 19.558], [10.096, 2.306, 21.808], [6.722, 4.189, 14.434], [2.124, 9.301, 22.017], [0.24, 3.882, 18.498], [2.667, 5.8, 19.709], [9.061, 4.234, 19.658], [0.243, 7.804, 18.559], [9.701, 9.631, 18.892], [3.59, 9.3, 23.415], [6.254, 0.557, 22.313], [7.369, 2.308, 22.016], [4.841, 5.806, 21.831], [6.254, 7.555, 22.313], [3.937, 7.607, 19.549], [4.884, 0.554, 23.788], [9.299, 5.662, 14.6], [7.7, 4.057, 23.832], [0.553, 0.539, 18.129], [4.174, 2.299, 18.044], [1.296, 4.203, 20.229], [7.366, 9.306, 22.018], [4.215, 8.932, 17.001], [3.589, 2.3, 23.415], [8.846, 2.305, 23.396], [10.138, 7.555, 23.762], [7.698, 0.558, 23.831], [10.095, 5.804, 21.808], [3.588, 5.8, 23.413], [4.841, 9.306, 21.832], [1.756, 9.221, 18.324], [5.342, 7.618, 17.985], [2.441, 7.55, 23.831], [7.27, 0.59, 20.091], [2.442, 4.05, 23.831], [4.885, 7.552, 23.788], [1.01, 0.55, 22.296], [6.543, 1.267, 14.651], [0.51, 5.672, 15.955], [1.009, 4.05, 22.293], [1.504, 0.517, 20.189], [2.441, 0.55, 23.836], [3.102, 2.146, 19.906], [8.846, 5.804, 23.395], [2.832, 2.501, 16.56], [3.787, 4.114, 19.868], [10.14, 4.052, 23.764], [6.628, 7.584, 20.259], [10.137, 0.555, 23.764], [4.885, 4.054, 23.789], [1.431, 7.556, 20.243], [4.842, 2.307, 21.832], [4.027, 1.626, 15.319], [9.662, 2.019, 18.507], [2.95, 9.335, 20.005], [7.068, 2.702, 17.774], [2.124, 2.299, 22.017], [7.767, 5.804, 19.844], [1.009, 7.551, 22.293], [8.845, 9.304, 23.396], [7.885, 9.184, 19.689], [7.368, 5.806, 22.016], [1.677, 2.353, 18.466], [6.588, 3.978, 20.181], [7.699, 7.555, 23.83], [6.254, 4.056, 22.314], [10.094, 9.305, 21.808], [2.744, 6.6, 15.384], [4.075, 0.405, 19.783], [1.134, 5.864, 18.33], [6.644, 5.913, 18.229], [9.54, 4.783, 17.04], [5.359, 4.113, 18.301], [10.341, 10.151, 16.324], [8.207, 3.475, 15.787], [8.52, 10.152, 14.357], [3.07, 7.91, 10.81], [9.798, 3.725, 12.822], [6.779, 9.052, 18.066], [2.41, 6.822, 13.085], [6.808, 6.427, 13.892], [1.416, 3.975, 16.538], [5.617, 0.504, 16.907], [5.109, 2.822, 13.975], [8.571, 3.179, 11.251], [3.824, 5.82, 17.782], [2.221, 9.052, 16.097], [7.867, 5.374, 11.455], [9.024, 7.272, 19.394]]}, "structure_after_r2SCAN": {"cell_angstrom": [10.5, 10.5, 29.0], "elements": "O Si Si Si O O O Si O O O O O O O Si O O Si Si O O Si O O Si O O Si O Si O Si O Si O O O Si O O O O O Si Si O O O Si O O O O Si O O Si O O O O O Si O Si O Si Si Si O O O O Hf O O O Hf Hf O Hf O Hf Hf O O Hf O O O O Hf O O O O Hf Hf O O O Hf O O Hf O O O O Hf O Hf Hf O O Hf Hf Hf O O O O O O O O O Hf O O Hf Hf Hf Hf O O O O Hf O O O O O O Dy O Dy O O O O Dy Sr O Sr Dy Dy O Dy O O", "tags": "0001010110010101001110110111000101111000000100001001010101111010110001011212121111122222121211121222222211212221121212112122121111212212112221111111111111111111111", "positions_angstrom": [[7.743, 0.365, 5.498], [9.655, 6.299, 8.117], [7.18, 1.645, 6.373], [8.847, 6.648, 11.118], [1.966, 5.513, 5.7], [2.319, 3.584, 9.5], [10.245, 7.582, 7.332], [2.539, 9.42, 10.236], [1.263, 9.58, 11.264], [6.762, 8.245, 5.304], [7.498, 1.3, 7.951], [10.143, 2.934, 9.818], [8.402, 5.485, 7.466], [0.353, 7.601, 16.376], [0.429, 5.288, 8.038], [7.344, 0.586, 13.411], [3.124, 0.401, 6.724], [3.268, 7.054, 7.462], [1.508, 10.074, 12.829], [3.226, 1.319, 11.549], [5.744, 8.232, 10.769], [9.973, 4.476, 5.747], [4.558, 7.184, 10.92], [5.276, 6.745, 15.81], [5.882, 6.712, 7.291], [10.142, 5.137, 13.135], [8.183, 8.06, 11.632], [7.348, 10.097, 10.037], [1.796, 0.036, 7.594], [5.55, 1.588, 6.174], [4.544, 6.226, 8.049], [1.732, 1.78, 11.059], [3.195, 3.532, 8.141], [9.278, 6.8, 9.58], [9.804, 0.464, 14.828], [7.716, 1.635, 12.265], [9.517, 1.99, 15.187], [1.057, 1.199, 8.489], [6.973, 10.341, 8.5], [4.412, 6.795, 5.164], [4.245, 4.676, 7.667], [9.366, 8.758, 5.312], [4.045, 2.17, 8.25], [4.331, 2.402, 11.851], [7.913, 9.271, 5.893], [8.308, 4.665, 6.069], [7.144, 5.593, 5.265], [2.264, 9.379, 8.64], [4.458, 6.471, 12.358], [2.872, 6.86, 5.885], [5.365, 10.351, 8.142], [4.674, 6.22, 9.643], [7.734, 9.245, 7.541], [0.355, 0.368, 13.571], [6.051, 6.814, 5.679], [1.82, 8.727, 13.699], [7.751, 3.126, 6.043], [6.982, 9.115, 11.277], [2.869, 0.44, 12.888], [4.07, 4.287, 15.608], [10.222, 6.384, 12.014], [1.903, 3.441, 7.129], [1.132, 5.242, 13.795], [0.908, 4.65, 6.606], [3.622, 0.101, 10.485], [3.918, 5.868, 15.957], [0.64, 10.018, 6.623], [0.274, 8.526, 6.132], [4.538, 0.976, 7.292], [1.129, 2.397, 9.675], [1.712, 7.989, 5.494], [6.529, 9.855, 12.628], [1.944, 0.693, 16.487], [2.013, 5.82, 21.806], [7.855, 2.468, 19.381], [9.986, 2.325, 21.6], [6.688, 4.228, 14.342], [2.014, 9.321, 21.809], [0.141, 3.894, 18.327], [2.576, 5.831, 19.515], [8.957, 4.251, 19.478], [0.126, 7.82, 18.37], [9.592, 9.654, 18.7], [3.48, 9.319, 23.207], [6.144, 0.576, 22.105], [7.259, 2.328, 21.807], [4.732, 5.826, 21.622], [6.144, 7.574, 22.105], [3.826, 7.615, 19.412], [4.775, 0.573, 23.579], [9.263, 5.598, 14.434], [7.59, 4.077, 23.623], [0.448, 0.56, 17.944], [4.066, 2.314, 17.863], [1.196, 4.22, 20.034], [7.257, 9.326, 21.81], [4.098, 8.957, 16.932], [3.48, 2.319, 23.207], [8.736, 2.325, 23.187], [10.029, 7.575, 23.554], [7.588, 0.578, 23.622], [9.985, 5.824, 21.6], [3.479, 5.82, 23.204], [4.731, 9.325, 21.624], [1.626, 9.235, 18.141], [5.267, 7.643, 17.859], [2.332, 7.569, 23.623], [7.162, 0.608, 19.894], [2.332, 4.07, 23.622], [4.775, 7.571, 23.58], [0.9, 0.57, 22.088], [6.521, 1.33, 14.582], [0.439, 5.682, 15.813], [0.9, 4.07, 22.085], [1.396, 0.533, 19.992], [2.331, 0.569, 23.628], [2.994, 2.174, 19.707], [8.736, 5.824, 23.187], [2.733, 2.506, 16.368], [3.686, 4.141, 19.667], [10.03, 4.071, 23.556], [6.498, 7.602, 20.035], [10.027, 0.574, 23.555], [4.775, 4.073, 23.581], [1.312, 7.573, 20.044], [4.732, 2.326, 21.624], [3.97, 1.672, 15.148], [9.545, 2.036, 18.321], [2.839, 9.354, 19.798], [6.966, 2.726, 17.596], [2.014, 2.318, 21.809], [7.664, 5.816, 19.648], [0.899, 7.571, 22.085], [8.736, 9.324, 23.187], [7.792, 9.201, 19.496], [7.259, 5.825, 21.808], [1.567, 2.366, 18.278], [6.474, 3.997, 19.976], [7.59, 7.574, 23.622], [6.144, 4.075, 22.106], [9.985, 9.324, 21.6], [2.668, 6.634, 15.246], [3.964, 0.427, 19.594], [1.058, 5.885, 18.126], [6.564, 5.921, 18.028], [9.447, 4.828, 16.894], [5.25, 4.131, 18.094], [10.266, 10.172, 16.152], [8.131, 3.47, 15.697], [8.497, 10.227, 14.174], [3.101, 7.954, 10.79], [9.829, 3.702, 12.607], [6.714, 9.071, 17.864], [2.349, 6.81, 12.973], [6.804, 6.449, 13.834], [1.326, 3.983, 16.375], [5.513, 0.53, 16.781], [5.092, 2.874, 13.849], [8.496, 3.225, 11.116], [3.752, 5.873, 17.619], [2.123, 9.057, 15.951], [7.862, 5.424, 11.414], [8.911, 7.296, 19.216]]}, "notes_on_the_results": {"known_limit": "Where our DFT code holds a lanthanide's 4f shell in the core, it uses pslibrary's PAW files with an added f projector. That projector was set by agreement with VASP, so a repeat in VASP isn't wholly independent. "}, "run_times": ["melt and quench of 2 cells with the learned potential PET-MAD, 64 runs (163 atoms): 3,008 to 5,317 s each on 4 vCPUs (AMD EPYC, Intel Xeon).", "r²SCAN relaxation in our DFT code, 128 runs (163 atoms): 132 to 800 s each on 16 vCPUs (AMD EPYC, Intel Xeon).", "HSE06 single point in our DFT code, 4 runs (163 atoms): 485 to 1,202 s each on 16 vCPUs (AMD EPYC, Intel Xeon)."]}